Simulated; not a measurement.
{"formula": "La6PdAg5", "space_group": "Cmmm", "property": "plasma frequency and Fermi velocity", "method": {"name": "r²SCAN", "program": "The DFT code and BoltzTraP2 26.3.1", "known_error": "In our tests on 28 metals, its plasma frequencies missed the measured ones by 13% in the median and were mostly too high, most of all in the magnets Fe and FeSn, at 1.7 and 2.6 times the measured."}, "notes": ["BoltzTraP2 interpolated the bands from 15120 irreducible k-points. The sums over the Fermi surface are at 300 K, without spin–orbit coupling. The plasma frequency is Drude's, unscreened. All electrons are taken to have one mean free path λ, which isn't calculated. Correlations that make electrons heavier are left out."], "structure": {"cell": {"a": 5.35, "b": 16.097, "c": 7.591}, "sites": [["La", "4k", 0, 0, 0.2391], ["La", "8n", 0, 0.3398, 0.2463], ["Pd", "2b", 0.5, 0, 0], ["Ag", "2c", 0.5, 0, 0.5], ["Ag", "4i", 0, 0.1768, 0], ["Ag", "4j", 0, 0.17, 0.5]], "relaxed_in": "r²SCAN", "starting_structure": "a calculated one from the Alexandria database"}, "values": {"plasma_frequency_eV": 4.28, "rms_fermi_velocity_1e5_m_per_s": 4.98, "resistivity_times_mean_free_path_1e-16_ohm_m2": 13.9, "lowest_plasma_frequency_eV": 3.97, "highest_plasma_frequency_eV": 4.59, "resistivity_times_mean_free_path_along_best_axis_1e-16_ohm_m2": 12.0, "resistivity_times_mean_free_path_along_worst_axis_1e-16_ohm_m2": 16.0}, "ground_state": {"method": "r²SCAN", "program": "dft", "energy_above_hull_meV_per_atom": 21, "magnetic_order": "none"}, "notes_on_the_results": {"notes": ["The plasma frequency is 4.59 eV along a, 4.24 along b and 3.97 along c, with a root mean square of 4.28. On their own k-mesh, these sums have 0.77 states per eV and atom at the Fermi level.", "The resistivity times λ is 12.0 × 10⁻¹⁶ Ω m² along a, 14.3 along b and 16.0 along c, with a harmonic mean of 13.9."]}, "run_times": {"this_property": ["r²SCAN single point with band energies, 38 runs (12 atoms, 144 k-points): from 14 s (bands at 50 k-points) to 72 s (bands at 840 k-points) on 16 vCPUs, summing to 33 min.", "BoltzTraP2, band interpolation and Boltzmann transport, 5 runs (12 atoms, 11 bands): from 3 s (50 irreducible k-points) to 19 s (1,881 irreducible k-points) on 4 vCPUs (AMD EPYC), summing to 38 s.", "BoltzTraP2, band interpolation and Boltzmann transport, 2 runs (12 atoms, 11 bands): 98 s (5,484 irreducible k-points) and 15 min (15,120 irreducible k-points) on 32 vCPUs (Intel Xeon).", "Together these used 18 vCPU-hours."]}}